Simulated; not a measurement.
{"formula": "SrAg4As2", "space_group": "P4_2/mnm", "property": "plasma frequency and Fermi velocity", "method": {"name": "r²SCAN", "program": "The DFT code and BoltzTraP2 26.3.1", "known_error": "In our tests on 28 metals, its plasma frequencies missed the measured ones by 13% in the median and were mostly too high, most of all in the magnets Fe and FeSn, at 1.7 and 2.6 times the measured."}, "notes": ["BoltzTraP2 interpolated the bands from 195 irreducible k-points. The sums over the Fermi surface are at 300 K, without spin–orbit coupling. The plasma frequency is Drude's, unscreened. All electrons are taken to have one mean free path λ, which isn't calculated. Correlations that make electrons heavier are left out."], "caution": "The crystal's structure or ground state is in some doubt; see the notes after the results.", "structure": {"cell": {"a": 8.156, "c": 4.34}, "sites": [["Sr", "2a", 0, 0, 0], ["Ag", "8i", 0.1593, 0.5869, 0], ["As", "4f", 0.2832, 0.2832, 0]], "relaxed_in": "r²SCAN", "starting_structure": "a calculated one from the Alexandria database"}, "values": {"plasma_frequency_eV": 2.64, "rms_fermi_velocity_1e5_m_per_s": 6.02, "resistivity_times_mean_free_path_1e-16_ohm_m2": 44.3, "lowest_plasma_frequency_eV": 2.13, "highest_plasma_frequency_eV": 3.44, "resistivity_times_mean_free_path_along_best_axis_1e-16_ohm_m2": 26.7, "resistivity_times_mean_free_path_along_worst_axis_1e-16_ohm_m2": 66.3}, "ground_state": {"method": "r²SCAN", "program": "dft", "energy_above_hull_meV_per_atom": 7, "magnetic_order": "none"}, "notes_on_the_results": {"notes": ["The plasma frequency is 2.13 eV in the ab plane and 3.44 along c, with a root mean square of 2.64. On their own k-mesh, these sums have 0.15 states per eV and atom at the Fermi level.", "The resistivity times λ is 66.3 × 10⁻¹⁶ Ω m² in the ab plane and 26.7 along c, with a harmonic mean of 44.3.", "The remaining notes are on the crystal's structure and ground state.", "Learned potentials relaxed some other structures of this formula and put them higher, and DFT didn't calculate them, so one may still be lower."]}, "run_times": {"this_property": ["r²SCAN single point with band energies, 5 runs (14 atoms, 160 k-points): from 10 s (bands at 40 k-points) to 32 s (bands at 320 k-points) on 16 vCPUs (AMD EPYC), summing to 1.8 min.", "BoltzTraP2, band interpolation and Boltzmann transport, 3 runs (14 atoms, 6 bands): from 4 s (195 irreducible k-points) to 7 s (40 irreducible k-points) on 4 vCPUs (AMD EPYC), summing to 16 s.", "Together these used 29 vCPU-minutes."]}}